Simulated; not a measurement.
{"formula": "SrPdAl3", "space_group": "Pnma", "property": "relaxed structure and formation energy", "method": {"name": "r²SCAN", "program": "dft", "known_error": "On alloys and other crystals with few anions or none in our tests, it missed measured formation enthalpies by 0.05 eV per atom and volumes by 1.5% on average. Its competing phases and elements may have used any of our builds. Put on one zero, their energies agreed within 0.13 meV per atom in nine of ten, but about one magnetic run in fifty ended in another state."}, "notes": ["A learned potential took the relaxation's first steps, and DFT finished it. No distortion of lower symmetry was looked for, except any that an order of spins or orbitals brings, so the crystal may be unstable against one.", "The hull is built from a list of measured and predicted phases of these elements, in the same method. Most of those were relaxed by a learned potential and then loosely by DFT, which in a few left the potential's cell as it was.", "In our tests the cohesive energies of 22 transition metals missed by 0.4 eV per atom on average, and a compound carries its elements' errors in proportion.", "The states at the Fermi level are averaged over about 0.1 eV.", "A label such as Al1 counts that element's sites, in the structure's order.", "The formation energy is relative to fcc Sr (ferromagnetic in r²SCAN, unlike the real metal; the moments lower that metal by about 8 meV per Sr atom), fcc Pd (ferromagnetic in r²SCAN, unlike the real metal; the moments lower that metal by about 10 meV per Pd atom) and fcc Al."], "structure": {"cell": {"a": 8.435, "b": 4.28, "c": 11.359}, "sites": [["Sr", "4c", 0.1791, 0.25, 0.0086], ["Pd", "4c", 0.1114, 0.25, 0.3599], ["Al", "4c", 0.0555, 0.25, 0.5876], ["Al", "4c", 0.3521, 0.25, 0.7261], ["Al", "4c", 0.3844, 0.25, 0.2737]], "relaxed_in": "r²SCAN", "before_relaxation": {"source": "a calculated one from the Alexandria database", "space_group": "Pnma", "cell": {"a": 8.455, "b": 4.289, "c": 11.463}, "sites": [["Sr", "4c", 0.1802, 0.25, 0.0102], ["Pd", "4c", 0.1106, 0.25, 0.3598], ["Al", "4c", 0.0564, 0.25, 0.5871], ["Al", "4c", 0.3525, 0.25, 0.7254], ["Al", "4c", 0.3861, 0.25, 0.2769]]}}, "values": {"formation_energy_eV_per_atom": -0.541, "energy_above_hull_meV_per_atom": 45, "cohesive_energy_eV_per_atom": 3.88, "band_gap_eV": 0.0, "states_at_fermi_level_per_eV_per_atom": 0.34, "unenhanced_sommerfeld_coefficient_mJ_per_K2_per_mol_of_atoms": 0.8, "density_g_per_cm3": 4.45, "volume_Å3_per_atom": 20.51, "magnetic_order": "none", "dimensions_of_bonding": 3, "is_polar": false, "nearest_neighbours_Å": {"Pd–Al": 2.44, "Sr–Al": 3.22}, "neighbours": {"Sr": "11 Al at 3.22 to 3.84 Å, 2 Pd at 3.25 Å and 2 Sr at 3.71 Å", "Pd": "7 Al at 2.44 to 2.64 Å and 2 Sr at 3.25 Å", "Al1": "3 Pd at 2.63 Å, 6 Al at 2.72 to 3.07 Å and 3 Sr (2 at 3.22 and 1 at 3.36 Å) [distorted cuboctahedron]", "Al2": "2 Pd at 2.64 Å, 6 Al at 2.72 to 3.09 Å and 4 Sr (2 at 3.28, 1 at 3.53 and 1 at 3.84 Å)", "Al3": "2 Pd at 2.44 and 2.50 Å (165° apart), 6 Al (2 at 2.98, 2 at 3.05 and 2 at 3.09 Å) and 4 Sr (2 at 3.46, 1 at 3.47 and 1 at 3.51 Å) [distorted cuboctahedron]"}, "lowest_mixture_of_other_formulas": [{"formula": "SrPd2Al5", "space_group": "Immm", "share_of_atoms": 0.533, "formation_energy_eV_per_atom": -0.655, "structure_is_from": "OQMD"}, {"formula": "SrPdAl2", "space_group": "Cmcm", "share_of_atoms": 0.267, "formation_energy_eV_per_atom": -0.665, "structure_is_by_analogy": true}, {"formula": "SrAl2", "space_group": "Imma", "share_of_atoms": 0.2, "formation_energy_eV_per_atom": -0.3, "structure_is_from": "the Materials Project"}], "energy_above_that_mixture_meV_per_atom": 45}, "notes_on_the_results": {"notes": ["Another structure of this formula, one built by analogy with a form of SrPdGa₃, in space group Cmcm, lies 32 meV per atom below the crystal. That structure has a formation energy of −0.573 eV per atom and 20.7 Å³ per atom, and is listed with 10 atoms in its primitive cell. On its own mesh of k-points, that structure's gap is zero in r²SCAN.", "No moments survive from a start with parallel spins."]}, "run_times": {"relaxation_and_ground_state": ["The learned potential PET-MAD, first guess at the structure, which DFT may not use (20 atoms): 16 s on 4 vCPUs (AMD EPYC).", "r²SCAN single point, 2 runs (20 atoms): 19 s (96 k-points, light settings) and 30 s (30 k-points, spin-polarised) on 4 vCPUs (Intel Xeon).", "r²SCAN single point, 2 runs (20 atoms): 16 s (96 k-points, spin-polarised, light settings) and 20 s (240 k-points) on 16 vCPUs (Intel Xeon).", "r²SCAN relaxation, 2 runs (20 atoms): 24 s (108 k-points, 6 steps) and 25 s (240 k-points, 4 steps) on 16 vCPUs (Intel Xeon).", "r²SCAN single point with band energies (20 atoms, 120 k-points, bands at 135 k-points): 18 s on 16 vCPUs (Intel Xeon).", "Together these used 32 vCPU-minutes."]}}